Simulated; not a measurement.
{"series": "Reduction of Ti(IV) with 1 × fluoride, at a net charge of q, to Ti(III), with no proton", "what_changes": "the net charge q, by protons", "about": "These values are gathered from the members' own records, and the series may have further members that aren't given here. A pair of members is compared in the methods that have both. The methods disagree on it if two put it in opposite orders, each by more than any stated margin, and it's otherwise too close to tell if one is within that margin. Signs are counted likewise. A percentage is null where the mean size is within the margin. Agreement between methods doesn't show that they're right.", "quantities": [{"quantity": "standard potential against the hydrogen electrode, in V, with 12 outer waters", "methods_and_checks": ["Single points in def2-TZVPD and SMD water, with any CCSD(T) in a local approximation (DLPNO) and near its basis limit, on B3LYP-D4's structures and vibrations of the lowest forms that a learned potential proposed, at 25 °C. Any CCSD(T) has ωB97M-V's outer waters. All methods share their arrangements, which scatter by about 6 kJ/mol a solute, so small differences between members may be chance. Against 76 potentials that were measured, or follow from measured constants, ωB97M-V's values with 12 outer waters were 0.20 V off on average (34% of their mean size), with a mean error of +0.12. The other methods' average misses were: PBE0-D3(BJ) 0.19, r²SCAN-D4 0.31, CCSD(T) 0.08 (on 12). Between like-charged cases that differ only in the ion or the ligand, the 104 changes were off by 35% of their measured mean size, and 96% of the 83 of 0.2 V or more had the right sign. Within one oxidation state, the 46 changes were off by 14% of their measured mean size, and 100% of the 35 of 0.2 V or more had the right sign. The check of ωB97M-V, whose marks were 0.3 V, 50% and 85%, was passed."], "members": [{"member": "q = +3", "note": "[TiF(H₂O)₅]³⁺ + e⁻ ⇌ [TiF(H₂O)₅]²⁺.", "ωB97M-V": 0.95, "PBE0-D3(BJ)": 0.76, "r²SCAN-D4": 0.14}, {"member": "q = +2", "note": "[TiF(OH)(H₂O)₄]²⁺ + e⁻ ⇌ [TiF(OH)(H₂O)₄]⁺. Its record lists a doubt.", "ωB97M-V": 0.25, "PBE0-D3(BJ)": 0.11, "r²SCAN-D4": -0.39}, {"member": "q = +1", "note": "[TiOF(H₂O)₄]⁺ + e⁻ ⇌ [TiF(OH)₂(H₂O)₃].", "ωB97M-V": -0.3, "PBE0-D3(BJ)": -0.38, "r²SCAN-D4": -0.83}, {"member": "q = 0", "note": "[TiF(OH)₃(H₂O)₂] + e⁻ ⇌ [TiF(OH)₃(H₂O)₂]⁻.", "ωB97M-V": -0.63, "PBE0-D3(BJ)": -0.73, "r²SCAN-D4": -1.22}, {"member": "q = −1", "note": "[TiF(OH)₄(H₂O)]⁻ + e⁻ ⇌ [TiF(OH)₄]²⁻ + H₂O.", "ωB97M-V": -0.97, "PBE0-D3(BJ)": -0.94, "r²SCAN-D4": -1.53}], "agreement": {"margin": 0.05, "all methods": {"on_each_member's_sign": {"agree": 4, "disagree": 1}, "on_each_pair's_order": {"agree": 10, "disagree": 0}}, "PBE0-D3(BJ) against ωB97M-V": {"on_each_member's_sign": {"agree": 5, "disagree": 0}, "on_each_pair's_order": {"agree": 10, "disagree": 0}, "mean_difference": -0.096, "mean_absolute_difference_as_percent_of_the_mean_size": 17.4, "mean_absolute_difference_in_changes_between_members_as_percent_of_their_mean_size": 10.6}, "r²SCAN-D4 against ωB97M-V": {"on_each_member's_sign": {"agree": 4, "disagree": 1}, "on_each_pair's_order": {"agree": 10, "disagree": 0}, "mean_difference": -0.626, "mean_absolute_difference_as_percent_of_the_mean_size": 101.0, "mean_absolute_difference_in_changes_between_members_as_percent_of_their_mean_size": 13.6}}}, {"quantity": "standard potential against the hydrogen electrode, in V, with no outer waters", "methods_and_checks": ["Single points in def2-TZVPD and SMD water, with any CCSD(T) in a local approximation (DLPNO) and near its basis limit, on B3LYP-D4's structures and vibrations of the lowest forms that a learned potential proposed, at 25 °C. Each species' form was chosen by ωB97M-V, allowing for outer waters, and so needn't be its lowest without them, or in another method. Against 76 potentials that were measured, or follow from measured constants, ωB97M-V's values with no outer waters were 0.47 V off on average (83% of their mean size), with a mean error of +0.43. The other methods' average misses were: PBE0-D3(BJ) 0.36, r²SCAN-D4 0.27, LC-ωPBE-D3(BJ) 0.44, CCSD(T) 0.29 (on 12). Between like-charged cases that differ only in the ion or the ligand, the 104 changes were off by 29% of their measured mean size, and 99% of the 83 of 0.2 V or more had the right sign. Within one oxidation state, the 46 changes were off by 18% of their measured mean size, and 100% of the 35 of 0.2 V or more had the right sign. The check of ωB97M-V, whose marks were 0.3 V, 50% and 85%, was missed."], "members": [{"member": "q = +3", "note": "[TiF(H₂O)₅]³⁺ + e⁻ ⇌ [TiF(H₂O)₅]²⁺.", "ωB97M-V": 2.02, "PBE0-D3(BJ)": 1.74, "r²SCAN-D4": 1.23, "LC-ωPBE-D3(BJ)": 1.97}, {"member": "q = +2", "note": "[TiF(OH)(H₂O)₄]²⁺ + e⁻ ⇌ [TiF(OH)(H₂O)₄]⁺. Its record lists a doubt.", "ωB97M-V": 0.69, "PBE0-D3(BJ)": 0.39, "r²SCAN-D4": -0.06, "LC-ωPBE-D3(BJ)": 0.6}, {"member": "q = +1", "note": "[TiOF(H₂O)₄]⁺ + e⁻ ⇌ [TiF(OH)₂(H₂O)₃].", "ωB97M-V": -0.21, "PBE0-D3(BJ)": -0.48, "r²SCAN-D4": -0.87, "LC-ωPBE-D3(BJ)": -0.34}, {"member": "q = 0", "note": "[TiF(OH)₃(H₂O)₂] + e⁻ ⇌ [TiF(OH)₃(H₂O)₂]⁻.", "ωB97M-V": -0.85, "PBE0-D3(BJ)": -1.17, "r²SCAN-D4": -1.6, "LC-ωPBE-D3(BJ)": -0.93}, {"member": "q = −1", "note": "[TiF(OH)₄]⁻ + e⁻ ⇌ [TiF(OH)₄]²⁻.", "ωB97M-V": -1.39, "PBE0-D3(BJ)": -1.73, "r²SCAN-D4": -2.15, "LC-ωPBE-D3(BJ)": -1.47}], "agreement": {"margin": 0.05, "all methods": {"on_each_member's_sign": {"agree": 4, "disagree": 1}, "on_each_pair's_order": {"agree": 10, "disagree": 0}}, "PBE0-D3(BJ) against ωB97M-V": {"on_each_member's_sign": {"agree": 5, "disagree": 0}, "on_each_pair's_order": {"agree": 10, "disagree": 0}, "mean_difference": -0.302, "mean_absolute_difference_as_percent_of_the_mean_size": 29.3, "mean_absolute_difference_in_changes_between_members_as_percent_of_their_mean_size": 2.2}, "r²SCAN-D4 against ωB97M-V": {"on_each_member's_sign": {"agree": 4, "disagree": 1}, "on_each_pair's_order": {"agree": 10, "disagree": 0}, "mean_difference": -0.742, "mean_absolute_difference_as_percent_of_the_mean_size": 71.9, "mean_absolute_difference_in_changes_between_members_as_percent_of_their_mean_size": 3.2}, "LC-ωPBE-D3(BJ) against ωB97M-V": {"on_each_member's_sign": {"agree": 5, "disagree": 0}, "on_each_pair's_order": {"agree": 10, "disagree": 0}, "mean_difference": -0.086, "mean_absolute_difference_as_percent_of_the_mean_size": 8.3, "mean_absolute_difference_in_changes_between_members_as_percent_of_their_mean_size": 2.0}}}]}